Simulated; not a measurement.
{"formula": "LaNiRhIn2", "space_group": "P4/nmm", "property": "orbital make-up of the electronic states", "method": {"name": "r²SCAN, with Löwdin's projections of the states", "program": "our DFT code", "known_error": "In our tests on 61 crystals, our DFT code and VASP agreed within 0.05 eV on a centre and 1 point on a share nine times in ten, but another choice of orbitals often changes a share by 10 to 60% of itself, and typically moves a centre by 0.1 eV, or by 0.3 for an early metal's d and 0.7 for a metal's p."}, "notes": ["Our DFT code projects the states on free atoms' orbitals, made orthogonal by Löwdin's method, and our own script averages over energy, so counts and shares are approximate.", "A shell's centre is the mean energy of the middle 80% of its filled states, over all its element's atoms, and its marks are the means around their 10% and 90% points. Its count includes its share of the bonds, so a formally empty shell has one too.", "Energies are from the Fermi level, and states are counted down to −12 eV, or −17 for La 5d, In 5s and In 5p. A shell may have gaps between its marks, so its centre is a mean and needn't be a level. Weight in a distant band can pull a mark far out, and the centre too.", "Densities of states are of both spins, and are converged to about 5%, except beside narrow peaks and in dips. Those at the Fermi level are averaged over about 0.1 eV, so beside a steep edge they take in its tail.", "The rest of the states lies in shells that aren't named, such as most elements' outer s, or in no orbital, as between the atoms. Most metals' empty p shells aren't projected on, so their neighbours' counts and shares take in part of that weight.", "The d shell of La is wide enough to take in part of the neighbours' states, so its weight in the filled states and at the Fermi level can be too high.", "The f shell of La is empty in the free atom, so its count is mixed in from other states, and its weight in the filled states and at the Fermi level depends much on the projection.", "These states are calculated without spin–orbit coupling, which would split In 5p."], "structure": {"origin_choice": 2, "cell": {"a": 4.573, "c": 10.118}, "sites": [["La", "2c", 0.25, 0.25, 0.2328], ["Ni", "2c", 0.25, 0.25, 0.6199], ["Rh", "2a", 0.75, 0.25, 0], ["In", "2b", 0.75, 0.25, 0.5], ["In", "2c", 0.25, 0.25, 0.8659]], "relaxed_in": "r²SCAN", "starting_structure": "a calculated one from the Open Quantum Materials Database"}, "values": {"filled_shells": {"La 5d": {"electrons_per_atom": 2.0, "centre_eV": -2.42, "lower_mark_eV": -6.1, "upper_mark_eV": -0.3}, "La 4f": {"electrons_per_atom": 0.2, "centre_eV": -1.61, "lower_mark_eV": -3.7, "upper_mark_eV": -0.3}, "Ni 3d": {"electrons_per_atom": 8.9, "centre_eV": -1.55, "lower_mark_eV": -2.4, "upper_mark_eV": -0.9}, "Rh 4d": {"electrons_per_atom": 8.4, "centre_eV": -2.28, "lower_mark_eV": -3.6, "upper_mark_eV": -1.3}, "In 5s": {"electrons_per_atom": 1.2, "centre_eV": -5.86, "lower_mark_eV": -7.6, "upper_mark_eV": -2.3}, "In 5p": {"electrons_per_atom": 2.1, "centre_eV": -2.53, "lower_mark_eV": -5.5, "upper_mark_eV": -0.5}}, "states_at_the_fermi_level_per_eV_per_atom": 0.59, "mean_states_per_eV_per_atom_in_ranges_from_the_fermi_level": {"−1.5 to 0 eV": 1.07, "−0.3 to 0 eV": 0.52, "0 to 0.3 eV": 0.67, "0 to 1.5 eV": 0.59}, "shares_at_the_fermi_level_percent": {"In 5p": 31, "La 5d": 29, "Ni 3d": 18, "Rh 4d": 11, "In 5s": 3, "La 4f": 2, "the rest": 6}, "states_at_the_fermi_level_per_eV_per_atom_of_its_element": {"La 5d": 0.85, "La 4f": 0.072, "Ni 3d": 0.54, "Rh 4d": 0.31, "In 5s": 0.037, "In 5p": 0.46}}, "ground_state": {"method": "r²SCAN", "program": "our DFT code", "energy_above_hull_meV_per_atom": 97, "magnetic_order": "none"}, "notes_on_the_results": {"notes": ["Within 1.5 eV of the Fermi level the density of states, per eV and atom and averaged over about 0.1 eV, is highest (3.30) at −1.40 eV. It stays above half of that from −1.93 to −1.23 eV, which reaches beyond those 1.5 eV. Within 1.5 eV of the Fermi level it is lowest (0.43) at +1.35 eV."]}, "run_times": {"this_property": ["Our DFT code, r²SCAN single point with density of states (10 atoms, 256 k-points, 1,372-point k-mesh for the density of states): 32 s on 16 vCPUs (Intel Xeon)."]}}